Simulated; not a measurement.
{"formula": "Li6Fe5O12", "space_group": "C2", "property": "electric field gradients and quadrupole couplings", "method": {"name": "r²SCAN+U (U = 2.5 eV on Fe)", "program": "dft", "known_error": "In our tests on 74 crystals, none a known magnet or with a U, 83 quadrupole couplings lay typically 10% from the measured ones, but small ones can be far off, and in four salts with nearly degenerate d orbitals Fe's Mössbauer splittings were mostly 1.6 to 3 times too large."}, "notes": ["The gradients are for atoms at rest. Vzz is the tensor's principal value of largest size. A coupling is the size of eQVzz/h, for the isotope's tabulated quadrupole moment Q (Stone, IAEA, INDC(NDS)-0833, 2021). A site's number counts its element's sites in the structure's order.", "The gradients are those of the magnetic state, whose order, uneven filling of the orbitals or slight distortion can give a site a gradient or an asymmetry that the structure's symmetry forbids. Where it makes a site's atoms differ, the largest is given. An NQR line leaves out the hyperfine field of that order, which would split it.", "The remaining notes are on the crystal's structure and ground state.", "In our tests on oxides, the gap in r²SCAN with a U missed measured ones by 0.5 eV on average, and was about as often too wide as too narrow.", "r²SCAN+U can choose the wrong magnetic order, or give one to a crystal that really has none."], "caution": "Some of these results are doubtful; see the notes after them.", "structure": {"cell": {"a": 5.267, "b": 8.507, "c": 9.391, "beta": 97.49}, "sites": [["Li", "2a", 0, 0, 0], ["Li", "2a", 0, 0.3316, 0], ["Li", "4c", 0.2317, 0.1672, 0.2389], ["Li", "4c", 0.2496, 0.847, 0.2438], ["Fe", "2a", 0, 0.6786, 0], ["Fe", "2b", 0, 0.1868, 0.5], ["Fe", "2b", 0, 0.8295, 0.5], ["Fe", "4c", 0.2433, 0.508, 0.2499], ["O", "4c", 0.0667, 0.0096, 0.3632], ["O", "4c", 0.0759, 0.5114, 0.8642], ["O", "4c", 0.1219, 0.8289, 0.8848], ["O", "4c", 0.1462, 0.1544, 0.8751], ["O", "4c", 0.1552, 0.3406, 0.3706], ["O", "4c", 0.1656, 0.6855, 0.3838]], "relaxed_in": "r²SCAN+U (U = 2.5 eV on Fe)", "starting_structure": "a calculated one from the Materials Project"}, "values": {"sites": {"Li1": {"Vzz_1e21_V_per_m2": 0.3, "asymmetry": 0.05, "Vzz_axis": "at 88° to its shortest bond (to O)", "isotope": "7Li", "quadrupole_coupling_size_MHz": 0.292, "highest_NQR_line_MHz": 0.146}, "Li2": {"Vzz_1e21_V_per_m2": 0.021, "asymmetry": 0.07, "Vzz_axis": "at 48° to its shortest bond (to O)", "isotope": "7Li", "quadrupole_coupling_size_MHz": 0.02, "highest_NQR_line_MHz": 0.01}, "Li3": {"Vzz_1e21_V_per_m2": 0.154, "asymmetry": 0.07, "Vzz_axis": "at 88° to its shortest bond (to O)", "isotope": "7Li", "quadrupole_coupling_size_MHz": 0.149, "highest_NQR_line_MHz": 0.075}, "Li4": {"Vzz_1e21_V_per_m2": 0.104, "asymmetry": 0.71, "Vzz_axis": "towards a neighbouring O", "isotope": "7Li", "quadrupole_coupling_size_MHz": 0.1, "highest_NQR_line_MHz": 0.054}, "Fe1": {"Vzz_1e21_V_per_m2": 0.66, "asymmetry": 0.19}, "Fe2": {"Vzz_1e21_V_per_m2": -6.56, "asymmetry": 0.02}, "Fe3": {"Vzz_1e21_V_per_m2": 2.36, "asymmetry": 0.82}, "Fe4": {"Vzz_1e21_V_per_m2": 3.24, "asymmetry": 0.55}, "O1": {"Vzz_1e21_V_per_m2": 5.72, "asymmetry": 0.29, "isotope": "17O", "quadrupole_coupling_size_MHz": 3.54, "highest_NQR_line_MHz": 1.05}, "O2": {"Vzz_1e21_V_per_m2": -6.81, "asymmetry": 0.79, "isotope": "17O", "quadrupole_coupling_size_MHz": 4.21, "highest_NQR_line_MHz": 1.15}, "O3": {"Vzz_1e21_V_per_m2": 12.1, "asymmetry": 0.27, "isotope": "17O", "quadrupole_coupling_size_MHz": 7.47, "highest_NQR_line_MHz": 2.21}, "O4": {"Vzz_1e21_V_per_m2": 7.3, "asymmetry": 0.55, "isotope": "17O", "quadrupole_coupling_size_MHz": 4.52, "highest_NQR_line_MHz": 1.29}, "O5": {"Vzz_1e21_V_per_m2": 9.16, "asymmetry": 0.49, "isotope": "17O", "quadrupole_coupling_size_MHz": 5.67, "highest_NQR_line_MHz": 1.63}, "O6": {"Vzz_1e21_V_per_m2": -5.88, "asymmetry": 0.7, "isotope": "17O", "quadrupole_coupling_size_MHz": 3.64, "highest_NQR_line_MHz": 1.01}}}, "ground_state": {"method": "r²SCAN+U", "program": "dft", "energy_above_hull_meV_per_atom": 43, "magnetic_order": "ferrimagnetic"}, "notes_on_the_results": {"notes": ["Where the asymmetry is near 1, Vzz's sign and axis say little.", "The remaining notes are on the crystal's structure and ground state.", "The electrons with a U may settle in several states, and this is the lowest that a search found in this cell."]}, "run_times": {"this_property": ["r²SCAN+U single point with electric field gradients (23 atoms, 196 k-points, spin-polarised): 79 s on 16 vCPUs (Intel Xeon)."]}}